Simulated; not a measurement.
{"material": "amorphous Zn₀.₉Ge₀.₁O₁.₁ on GaN", "family": "amorphous insulators on GaN and silicon carbide", "design": {"channel": "GaN", "host": "Zn", "guest": "Ge", "share": 0.1, "nitrogen": 0}, "what": "one periodic stack of amorphous Zn₀.₉Ge₀.₁O₁.₁ and GaN(0001), with two interfaces", "formula": "Ga120Zn62Ge7H18N120O85", "method": "Quenched from the melt with the learned potential PET-MAD, and partly relaxed in r²SCAN with the channel's inner planes held. The barriers use this stack's line-up, HSE06 edges for the channel, and dielectric-dependent PBE0 edges for the vibrating glass. The channel is two mirrored halves, whose backs are capped with hydrogen and face each other across a gap.", "check_against_measurements": {"summary": "Barriers for holes were compared with 18 photoemission values from three groups, mostly of simple oxides on GaN. A change of insulator within one group's values was 0.63 eV off, against 1.03 eV for predicting no change, but among the metal oxides alone it was hardly better than predicting no change. Barriers for electrons failed the same check (1.6 eV off, no better than no change), and oxynitrides, the interface's own dipole and the other properties are unchecked.", "properties": {"barrier for holes": {"bar": "missed, with an error in a change of 0.63 eV, where 0.5 was allowed and predicting no change gives 1.03", "least_change_taken_as_resolved": "0.65 eV"}}, "failed": {"barrier for electrons": "an error in a change of 1.63 eV, against a bar of 0.50 and 1.60 for predicting no change"}}, "known_limit": "Against 12 measured cases on GaN and SiC, ten of this method's conduction edges were within about 0.8 eV, as often high as low. MgO's was about 3 eV too low, and that of an oxide of Al and Ti 1.5 eV too high. So a change in the barrier for electrons between insulators was no better than predicting none.", "caveats": ["By our own rule, a cell is partly crystallised if its cations' strongest Bragg peak is over half a perfect crystal's. Glassy ones have 0.15 to 0.4 of it, and some lie between.", "The hybrid's gaps of these glasses can miss those of real films by about 2 eV either way. Silica's is 9.9 eV against a measured 8.9 (Afanas'ev and Stesmans, 2000), and MgO's barriers on GaN are 2.3 eV for holes and 0.1 for electrons, against a measured 1.2 and 2.8 (Supardan and colleagues, 2019)."], "against_photoemission": "This very pair wasn't compared. In the check's ZnO on GaN, the barrier for holes is 0.71 eV below one group's measured value. This design may miss by another amount.", "quench_ps": 15.3, "partly_crystallised": false, "strongest_bragg_peak_of_the_cations": 0.311, "barriers_ev": {"electrons": -0.344, "holes": 0.592}, "r2scan_gap_at_one_k_point_ev": 1.993, "largest_force_left_ev_angstrom": 0.11, "structure_from_learned_potential": {"lattice_angstrom": [[9.567, 5.524, 0.0], [-9.567, 5.524, 0.0], [0.0, 0.0, 48.608]], "sites_fractional": [["Ga", 0.0028, 0.5024, 0.5796], ["Ga", 0.1711, 0.8353, 0.5783], ["Ga", 0.0047, 0.9999, 0.5754], ["Ga", 0.1656, 0.3332, 0.5768], ["Ga", 0.3408, 0.6667, 0.5774], ["Ga", 0.3357, 0.1698, 0.5775], ["Ga", 0.5027, 0.4983, 0.5761], ["Ga", 0.6723, 0.8355, 0.5768], ["Ga", 0.5022, 0.999, 0.5771], ["Ga", 0.669, 0.3305, 0.5748], ["Ga", 0.8359, 0.6676, 0.5763], ["Ga", 0.8337, 0.1709, 0.5777], ["N", 0.1715, 0.6676, 0.5656], ["N", 0.3359, 0.0025, 0.5647], ["N", 0.1704, 0.1695, 0.5637], ["N", 0.3345, 0.498, 0.5641], ["N", 0.5038, 0.8339, 0.5639], ["N", 0.5013, 0.3323, 0.5632], ["N", 0.6677, 0.6668, 0.5635], ["N", 0.8378, 0.0045, 0.5643], ["N", 0.6672, 0.1626, 0.563], ["N", 0.838, 0.5005, 0.564], ["N", 0.0047, 0.8328, 0.5636], ["N", 0.0007, 0.3365, 0.5646], ["Ga", 0.167, 0.6666, 0.5247], ["Ga", 0.3336, 0.0003, 0.5242], ["Ga", 0.1677, 0.1674, 0.5237], ["Ga", 0.3334, 0.4998, 0.5238], ["Ga", 0.5004, 0.8334, 0.5239], ["Ga", 0.4997, 0.3329, 0.5234], ["Ga", 0.6668, 0.6668, 0.5236], ["Ga", 0.8336, 0.0009, 0.524], ["Ga", 0.6667, 0.1655, 0.5234], ["Ga", 0.8347, 0.5003, 0.5239], ["Ga", 0.001, 0.833, 0.5237], ["Ga", 0.9997, 0.334, 0.5242], ["N", 0.0, 0.5, 0.5106], ["N", 0.1667, 0.8333, 0.5106], ["N", 0.0, 0.0, 0.5106], ["N", 0.1667, 0.3333, 0.5106], ["N", 0.3333, 0.6667, 0.5106], ["N", 0.3333, 0.1667, 0.5106], ["N", 0.5, 0.5, 0.5106], ["N", 0.6667, 0.8333, 0.5106], ["N", 0.5, 0.0, 0.5106], ["N", 0.6667, 0.3333, 0.5106], ["N", 0.8333, 0.6667, 0.5106], ["N", 0.8333, 0.1667, 0.5106], ["Ga", 0.0, 0.5, 0.4704], ["Ga", 0.1667, 0.8333, 0.4704], ["Ga", 0.0, 0.0, 0.4704], ["Ga", 0.1667, 0.3333, 0.4704], ["Ga", 0.3333, 0.6667, 0.4704], ["Ga", 0.3333, 0.1667, 0.4704], ["Ga", 0.5, 0.5, 0.4704], ["Ga", 0.6667, 0.8333, 0.4704], ["Ga", 0.5, 0.0, 0.4704], ["Ga", 0.6667, 0.3333, 0.4704], ["Ga", 0.8333, 0.6667, 0.4704], ["Ga", 0.8333, 0.1667, 0.4704], ["N", 0.1667, 0.6667, 0.4572], ["N", 0.3333, 1.0, 0.4572], ["N", 0.1667, 0.1667, 0.4572], ["N", 0.3333, 0.5, 0.4572], ["N", 0.5, 0.8333, 0.4572], ["N", 0.5, 0.3333, 0.4572], ["N", 0.6667, 0.6667, 0.4572], ["N", 0.8333, 1.0, 0.4572], ["N", 0.6667, 0.1667, 0.4572], ["N", 0.8333, 0.5, 0.4572], ["N", 0.0, 0.8333, 0.4572], ["N", 1.0, 0.3333, 0.4572], ["Ga", 0.1667, 0.6667, 0.4169], ["Ga", 0.3333, 1.0, 0.4169], ["Ga", 0.1667, 0.1667, 0.4169], ["Ga", 0.3333, 0.5, 0.4169], ["Ga", 0.5, 0.8333, 0.4169], ["Ga", 0.5, 0.3333, 0.4169], ["Ga", 0.6667, 0.6667, 0.4169], ["Ga", 0.8333, 1.0, 0.4169], ["Ga", 0.6667, 0.1667, 0.4169], ["Ga", 0.8333, 0.5, 0.4169], ["Ga", 0.0, 0.8333, 0.4169], ["Ga", 1.0, 0.3333, 0.4169], ["N", 0.0, 0.5, 0.4038], ["N", 0.1667, 0.8333, 0.4038], ["N", 0.0, 0.0, 0.4038], ["N", 0.1667, 0.3333, 0.4038], ["N", 0.3333, 0.6667, 0.4038], ["N", 0.3333, 0.1667, 0.4038], ["N", 0.5, 0.5, 0.4038], ["N", 0.6667, 0.8333, 0.4038], ["N", 0.5, 0.0, 0.4038], ["N", 0.6667, 0.3333, 0.4038], ["N", 0.8333, 0.6667, 0.4038], ["N", 0.8333, 0.1667, 0.4038], ["Ga", 0.0, 0.5, 0.3635], ["Ga", 0.1667, 0.8333, 0.3635], ["Ga", 0.0, 0.0, 0.3635], ["Ga", 0.1667, 0.3333, 0.3635], ["Ga", 0.3333, 0.6667, 0.3635], ["Ga", 0.3333, 0.1667, 0.3635], ["Ga", 0.5, 0.5, 0.3635], ["Ga", 0.6667, 0.8333, 0.3635], ["Ga", 0.5, 0.0, 0.3635], ["Ga", 0.6667, 0.3333, 0.3635], ["Ga", 0.8333, 0.6667, 0.3635], ["Ga", 0.8333, 0.1667, 0.3635], ["N", 0.1667, 0.6667, 0.3503], ["N", 0.3333, 1.0, 0.3503], ["N", 0.1667, 0.1667, 0.3503], ["N", 0.3333, 0.5, 0.3503], ["N", 0.5, 0.8333, 0.3503], ["N", 0.5, 0.3333, 0.3503], ["N", 0.6667, 0.6667, 0.3503], ["N", 0.8333, 1.0, 0.3503], ["N", 0.6667, 0.1667, 0.3503], ["N", 0.8333, 0.5, 0.3503], ["N", 0.0, 0.8333, 0.3503], ["N", 1.0, 0.3333, 0.3503], ["H", 0.3333, 1.0, 0.3293], ["H", 0.1667, 0.1667, 0.3293], ["H", 0.3333, 0.5, 0.3293], ["H", 0.5, 0.8333, 0.3293], ["H", 0.6667, 0.6667, 0.3293], ["H", 0.6667, 0.1667, 0.3293], ["H", 0.8333, 0.5, 0.3293], ["H", 0.0, 0.8333, 0.3293], ["H", 1.0, 0.3333, 0.3293], ["Ga", 0.0007, 0.5045, 0.0001], ["Ga", 0.1662, 0.8311, 0.0016], ["Ga", 0.9991, 0.9984, 0.9992], ["Ga", 0.1688, 0.3337, 0.9983], ["Ga", 0.3287, 0.6658, 0.0011], ["Ga", 0.3345, 0.1667, 0.0015], ["Ga", 0.5017, 0.5022, 0.0019], ["Ga", 0.667, 0.8349, 0.0003], ["Ga", 0.5002, 0.0002, 0.999], ["Ga", 0.6664, 0.332, 0.9988], ["Ga", 0.8274, 0.6655, 0.0005], ["Ga", 0.8392, 0.172, 0.9989], ["N", 0.1651, 0.6665, 0.0147], ["N", 0.3339, 0.9988, 0.0133], ["N", 0.1656, 0.1672, 0.0128], ["N", 0.3325, 0.4994, 0.0128], ["N", 0.4985, 0.8335, 0.0128], ["N", 0.5016, 0.3347, 0.0136], ["N", 0.6652, 0.6691, 0.0145], ["N", 0.8342, 0.0022, 0.0124], ["N", 0.6676, 0.1656, 0.0124], ["N", 0.8312, 0.4998, 0.0125], ["N", 0.998, 0.8312, 0.0131], ["N", 0.0054, 0.3383, 0.0126], ["Ga", 0.1663, 0.6663, 0.0541], ["Ga", 0.3339, 0.9997, 0.0535], ["Ga", 0.1661, 0.167, 0.0531], ["Ga", 0.3326, 0.4993, 0.0533], ["Ga", 0.5001, 0.8338, 0.0532], ["Ga", 0.5009, 0.3335, 0.0536], ["Ga", 0.6668, 0.6673, 0.054], ["Ga", 0.8337, 0.0007, 0.0529], ["Ga", 0.667, 0.1665, 0.0528], ["Ga", 0.8329, 0.4997, 0.053], ["Ga", 0.9997, 0.8333, 0.0533], ["Ga", 0.0011, 0.334, 0.0529], ["N", 0.0, 0.5, 0.0666], ["N", 0.1667, 0.8333, 0.0666], ["N", 0.0, 0.0, 0.0666], ["N", 0.1667, 0.3333, 0.0666], ["N", 0.3333, 0.6667, 0.0666], ["N", 0.3333, 0.1667, 0.0666], ["N", 0.5, 0.5, 0.0666], ["N", 0.6667, 0.8333, 0.0666], ["N", 0.5, 0.0, 0.0666], ["N", 0.6667, 0.3333, 0.0666], ["N", 0.8333, 0.6667, 0.0666], ["N", 0.8333, 0.1667, 0.0666], ["Ga", 0.0, 0.5, 0.1069], ["Ga", 0.1667, 0.8333, 0.1069], ["Ga", 0.0, 0.0, 0.1069], ["Ga", 0.1667, 0.3333, 0.1069], ["Ga", 0.3333, 0.6667, 0.1069], ["Ga", 0.3333, 0.1667, 0.1069], ["Ga", 0.5, 0.5, 0.1069], ["Ga", 0.6667, 0.8333, 0.1069], ["Ga", 0.5, 0.0, 0.1069], ["Ga", 0.6667, 0.3333, 0.1069], ["Ga", 0.8333, 0.6667, 0.1069], ["Ga", 0.8333, 0.1667, 0.1069], ["N", 0.1667, 0.6667, 0.12], ["N", 0.3333, 1.0, 0.12], ["N", 0.1667, 0.1667, 0.12], ["N", 0.3333, 0.5, 0.12], ["N", 0.5, 0.8333, 0.12], ["N", 0.5, 0.3333, 0.12], ["N", 0.6667, 0.6667, 0.12], ["N", 0.8333, 1.0, 0.12], ["N", 0.6667, 0.1667, 0.12], ["N", 0.8333, 0.5, 0.12], ["N", 0.0, 0.8333, 0.12], ["N", 1.0, 0.3333, 0.12], ["Ga", 0.1667, 0.6667, 0.1603], ["Ga", 0.3333, 1.0, 0.1603], ["Ga", 0.1667, 0.1667, 0.1603], ["Ga", 0.3333, 0.5, 0.1603], ["Ga", 0.5, 0.8333, 0.1603], ["Ga", 0.5, 0.3333, 0.1603], ["Ga", 0.6667, 0.6667, 0.1603], ["Ga", 0.8333, 1.0, 0.1603], ["Ga", 0.6667, 0.1667, 0.1603], ["Ga", 0.8333, 0.5, 0.1603], ["Ga", 0.0, 0.8333, 0.1603], ["Ga", 1.0, 0.3333, 0.1603], ["N", 0.0, 0.5, 0.1735], ["N", 0.1667, 0.8333, 0.1735], ["N", 0.0, 0.0, 0.1735], ["N", 0.1667, 0.3333, 0.1735], ["N", 0.3333, 0.6667, 0.1735], ["N", 0.3333, 0.1667, 0.1735], ["N", 0.5, 0.5, 0.1735], ["N", 0.6667, 0.8333, 0.1735], ["N", 0.5, 0.0, 0.1735], ["N", 0.6667, 0.3333, 0.1735], ["N", 0.8333, 0.6667, 0.1735], ["N", 0.8333, 0.1667, 0.1735], ["Ga", 0.0, 0.5, 0.2137], ["Ga", 0.1667, 0.8333, 0.2137], ["Ga", 0.0, 0.0, 0.2137], ["Ga", 0.1667, 0.3333, 0.2137], ["Ga", 0.3333, 0.6667, 0.2137], ["Ga", 0.3333, 0.1667, 0.2137], ["Ga", 0.5, 0.5, 0.2137], ["Ga", 0.6667, 0.8333, 0.2137], ["Ga", 0.5, 0.0, 0.2137], ["Ga", 0.6667, 0.3333, 0.2137], ["Ga", 0.8333, 0.6667, 0.2137], ["Ga", 0.8333, 0.1667, 0.2137], ["N", 0.1667, 0.6667, 0.2269], ["N", 0.3333, 1.0, 0.2269], ["N", 0.1667, 0.1667, 0.2269], ["N", 0.3333, 0.5, 0.2269], ["N", 0.5, 0.8333, 0.2269], ["N", 0.5, 0.3333, 0.2269], ["N", 0.6667, 0.6667, 0.2269], ["N", 0.8333, 1.0, 0.2269], ["N", 0.6667, 0.1667, 0.2269], ["N", 0.8333, 0.5, 0.2269], ["N", 0.0, 0.8333, 0.2269], ["N", 1.0, 0.3333, 0.2269], ["H", 0.3333, 1.0, 0.2479], ["H", 0.1667, 0.1667, 0.2479], ["H", 0.3333, 0.5, 0.2479], ["H", 0.5, 0.8333, 0.2479], ["H", 0.6667, 0.6667, 0.2479], ["H", 0.6667, 0.1667, 0.2479], ["H", 0.8333, 0.5, 0.2479], ["H", 0.0, 0.8333, 0.2479], ["H", 1.0, 0.3333, 0.2479], ["O", 0.3853, 0.3834, 0.8113], ["Zn", 0.0099, 0.3582, 0.9438], ["O", 0.2885, 0.4401, 0.6635], ["Zn", 0.6956, 0.6858, 0.8388], ["Zn", 0.8581, 0.621, 0.8041], ["O", 0.7376, 0.2111, 0.8501], ["O", 0.3712, 0.885, 0.7093], ["Ge", 0.2136, 0.2808, 0.7967], ["Zn", 0.5806, 0.7206, 0.8897], ["O", 0.8302, 0.6659, 0.6137], ["O", 0.2752, 0.5972, 0.8524], ["O", 0.7693, 0.494, 0.7117], ["O", 0.0854, 0.8252, 0.7284], ["O", 0.0173, 0.0011, 0.6131], ["O", 0.1061, 0.115, 0.8168], ["Zn", 0.7791, 0.0891, 0.8797], ["Zn", 0.5067, 0.1666, 0.6301], ["Zn", 0.3247, 0.3423, 0.6323], ["O", 0.7176, 0.4275, 0.8844], ["O", 0.0358, 0.8133, 0.799], ["O", 0.9444, 0.0283, 0.7651], ["Zn", 0.9264, 0.2682, 0.831], ["Zn", 0.0484, 0.6798, 0.6392], ["Zn", 0.9934, 0.0772, 0.6858], ["Ge", 0.6453, 0.6692, 0.946], ["Zn", 0.4637, 0.9261, 0.7792], ["O", 0.6362, 0.9371, 0.7595], ["Zn", 0.0871, 0.9908, 0.7844], ["O", 0.5038, 0.996, 0.6157], ["O", 0.4765, 0.9511, 0.8204], ["Zn", 0.3163, 0.701, 0.6936], ["Zn", 0.6257, 0.2146, 0.8825], ["O", 0.6843, 0.8388, 0.6149], ["O", 0.4344, 0.3498, 0.704], ["O", 0.1496, 0.0371, 0.6716], ["O", 0.6189, 0.3326, 0.8201], ["O", 0.8573, 0.2035, 0.9618], ["Zn", 0.8465, 0.8757, 0.7411], ["O", 0.8608, 0.8892, 0.7029], ["Zn", 0.8431, 0.5825, 0.9056], ["O", 0.6882, 0.8332, 0.8135], ["O", 0.2036, 0.5442, 0.7212], ["O", 0.0128, 0.9915, 0.9616], ["Zn", 0.0277, 0.859, 0.6935], ["O", 0.4979, 0.9951, 0.9597], ["Ge", 0.5432, 0.399, 0.7984], ["Zn", 0.2382, 0.6701, 0.8845], ["O", 0.2432, 0.2616, 0.8659], ["O", 0.6652, 0.3175, 0.612], ["Zn", 0.8564, 0.3688, 0.7087], ["O", 0.1538, 0.327, 0.6154], ["O", 0.8695, 0.0111, 0.6552], ["Zn", 0.5387, 0.0368, 0.69], ["O", 0.8048, 0.682, 0.9628], ["O", 0.6539, 0.5809, 0.8026], ["Zn", 0.552, 0.7741, 0.7363], ["O", 0.7412, 0.4284, 0.6593], ["O", 0.0139, 0.5272, 0.962], ["Zn", 0.5825, 0.8846, 0.838], ["Zn", 0.5365, 0.6653, 0.631], ["Zn", 0.9166, 0.4008, 0.7801], ["O", 0.8224, 0.1866, 0.7963], ["O", 0.9447, 0.462, 0.8217], ["Zn", 0.791, 0.0006, 0.7903], ["O", 0.2409, 0.1716, 0.7726], ["O", 0.1898, 0.8027, 0.8624], ["O", 0.4138, 0.6624, 0.7668], ["Zn", 0.7885, 0.4326, 0.8463], ["Zn", 0.3664, 0.9581, 0.8503], ["O", 0.1667, 0.8185, 0.963], ["O", 0.2039, 0.3673, 0.7624], ["Zn", 0.6807, 0.8325, 0.6817], ["O", 0.0154, 0.5089, 0.6186], ["O", 0.654, 0.3186, 0.961], ["Ge", 0.1581, 0.6651, 0.9416], ["O", 0.5436, 0.3848, 0.7623], ["Zn", 0.3613, 0.8285, 0.6346], ["Zn", 0.4713, 0.8178, 0.943], ["Zn", 0.9915, 0.8208, 0.9476], ["O", 0.6482, 0.8171, 0.9622], ["Zn", 0.6797, 0.4898, 0.6275], ["Zn", 0.1736, 0.1511, 0.946], ["Zn", 0.1312, 0.386, 0.6914], ["Zn", 0.7886, 0.6041, 0.6787], ["O", 0.6379, 0.6465, 0.664], ["O", 0.7217, 0.1641, 0.9083], ["Ge", 0.087, 0.1215, 0.8531], ["O", 0.8507, 0.6514, 0.8438], ["O", 0.0205, 0.71, 0.9186], ["Zn", 0.5911, 0.695, 0.7839], ["Zn", 0.5026, 0.333, 0.9467], ["Zn", 0.3159, 0.5001, 0.9379], ["Zn", 0.7123, 0.1403, 0.7513], ["Zn", 0.3309, 0.188, 0.891], ["Zn", 0.5654, 0.4669, 0.8888], ["O", 0.5304, 0.5727, 0.8615], ["Zn", 0.0433, 0.8107, 0.8397], ["O", 0.1875, 0.8463, 0.6168], ["O", 0.3312, 0.0991, 0.7264], ["O", 0.951, 0.1539, 0.8595], ["Zn", 0.1952, 0.5174, 0.6367], ["O", 0.5612, 0.1314, 0.7747], ["O", 0.4861, 0.6639, 0.9243], ["Zn", 0.139, 0.8807, 0.8937], ["O", 0.4217, 0.3548, 0.9141], ["O", 0.6887, 0.7022, 0.7495], ["Zn", 0.8561, 0.3551, 0.6413], ["O", 0.2222, 0.687, 0.6593], ["O", 0.1421, 0.3635, 0.8175], ["O", 0.7077, 0.6554, 0.9127], ["O", 0.3354, 0.1776, 0.6168], ["O", 0.1317, 0.5671, 0.7791], ["Zn", 0.1489, 0.5487, 0.822], ["Zn", 0.7256, 0.5465, 0.7461], ["O", 0.2793, 0.8632, 0.7647], ["O", 0.5032, 0.4862, 0.6148], ["O", 0.8775, 0.5547, 0.7692], ["Ge", 0.2689, 0.9195, 0.7315], ["O", 0.2964, 0.7955, 0.9183], ["Zn", 0.2865, 0.2612, 0.7352], ["Zn", 0.3262, 0.1628, 0.6864], ["O", 0.9532, 0.7517, 0.6613], ["Zn", 0.1734, 0.0018, 0.633], ["Zn", 0.5149, 0.2137, 0.7449], ["O", 0.6489, 0.8935, 0.8732], ["Zn", 0.69, 0.0055, 0.6342], ["O", 0.4797, 0.1541, 0.6689], ["O", 0.3423, 0.165, 0.9638], ["Zn", 0.6093, 0.3306, 0.6904], ["O", 0.0571, 0.9589, 0.8645], ["Zn", 0.99, 0.1545, 0.6288], ["Zn", 0.6376, 0.165, 0.8133], ["O", 0.8995, 0.302, 0.744], ["Zn", 0.6822, 0.1704, 0.9454], ["O", 0.6421, 0.1949, 0.716], ["O", 0.1095, 0.2193, 0.7121], ["O", 0.304, 0.6593, 0.9632], ["O", 0.8331, 0.1821, 0.6165], ["Zn", 0.4628, 0.5215, 0.6873], ["Zn", 0.8598, 0.8368, 0.6339], ["Ge", 0.2421, 0.5431, 0.7562], ["O", 0.5145, 0.5117, 0.9632], ["O", 0.9537, 0.3533, 0.6769], ["O", 0.215, 0.038, 0.918], ["O", 0.1457, 0.5194, 0.919], ["Zn", 0.0073, 0.2089, 0.7456], ["O", 0.1771, 0.3296, 0.9585], ["O", 0.4894, 0.697, 0.7019], ["Zn", 0.326, 0.4523, 0.8499], ["Zn", 0.0765, 0.7133, 0.7682], ["Zn", 0.3274, 0.992, 0.9436], ["O", 0.579, 0.923, 0.6664], ["O", 0.4336, 0.1131, 0.8735], ["O", 0.366, 0.6646, 0.6155]]}, "structure_after_r2scan": {"lattice_angstrom": [[9.567, 5.524, 0.0], [-9.567, 5.524, 0.0], [0.0, 0.0, 48.608]], "sites_fractional": [["Ga", 0.9995, 0.5018, 0.5798], ["Ga", 0.1679, 0.8349, 0.5788], ["Ga", 0.0007, 0.9987, 0.5756], ["Ga", 0.1617, 0.3322, 0.5768], ["Ga", 0.3373, 0.6665, 0.5778], ["Ga", 0.3321, 0.1692, 0.5775], ["Ga", 0.4988, 0.4973, 0.5762], ["Ga", 0.6684, 0.8346, 0.5769], ["Ga", 0.4984, 0.9986, 0.5773], ["Ga", 0.6662, 0.3301, 0.5753], ["Ga", 0.8321, 0.6665, 0.5765], ["Ga", 0.8298, 0.1701, 0.5776], ["N", 0.1685, 0.6674, 0.5657], ["N", 0.3324, 0.0019, 0.5647], ["N", 0.1666, 0.1684, 0.5637], ["N", 0.3312, 0.4976, 0.5642], ["N", 0.5005, 0.8335, 0.5641], ["N", 0.4988, 0.3319, 0.5634], ["N", 0.6641, 0.666, 0.5635], ["N", 0.8343, 0.0036, 0.5643], ["N", 0.6636, 0.1625, 0.5631], ["N", 0.8349, 0.4999, 0.5642], ["N", 0.0015, 0.8319, 0.5638], ["N", 0.9973, 0.336, 0.5645], ["Ga", 0.1666, 0.6666, 0.5249], ["Ga", 0.3331, 0.0002, 0.5243], ["Ga", 0.1672, 0.1673, 0.5237], ["Ga", 0.333, 0.4998, 0.524], ["Ga", 0.5001, 0.8335, 0.524], ["Ga", 0.4995, 0.3329, 0.5236], ["Ga", 0.6664, 0.6667, 0.5237], ["Ga", 0.8333, 0.0008, 0.524], ["Ga", 0.6663, 0.1656, 0.5235], ["Ga", 0.8345, 0.5003, 0.5241], ["Ga", 0.0006, 0.8329, 0.5239], ["Ga", 0.9994, 0.3341, 0.5242], ["N", 0.0, 0.5, 0.5106], ["N", 0.1667, 0.8333, 0.5106], ["N", 0.0, 0.0, 0.5106], ["N", 0.1667, 0.3333, 0.5106], ["N", 0.3333, 0.6667, 0.5106], ["N", 0.3333, 0.1667, 0.5106], ["N", 0.5, 0.5, 0.5106], ["N", 0.6667, 0.8333, 0.5106], ["N", 0.5, 0.0, 0.5106], ["N", 0.6667, 0.3333, 0.5106], ["N", 0.8333, 0.6667, 0.5106], ["N", 0.8333, 0.1667, 0.5106], ["Ga", 0.0, 0.5, 0.4704], ["Ga", 0.1667, 0.8333, 0.4704], ["Ga", 0.0, 0.0, 0.4704], ["Ga", 0.1667, 0.3333, 0.4704], ["Ga", 0.3333, 0.6667, 0.4704], ["Ga", 0.3333, 0.1667, 0.4704], ["Ga", 0.5, 0.5, 0.4704], ["Ga", 0.6667, 0.8333, 0.4704], ["Ga", 0.5, 0.0, 0.4704], ["Ga", 0.6667, 0.3333, 0.4704], ["Ga", 0.8333, 0.6667, 0.4704], ["Ga", 0.8333, 0.1667, 0.4704], ["N", 0.1667, 0.6667, 0.4572], ["N", 0.3333, 1.0, 0.4572], ["N", 0.1667, 0.1667, 0.4572], ["N", 0.3333, 0.5, 0.4572], ["N", 0.5, 0.8333, 0.4572], ["N", 0.5, 0.3333, 0.4572], ["N", 0.6667, 0.6667, 0.4572], ["N", 0.8333, 1.0, 0.4572], ["N", 0.6667, 0.1667, 0.4572], ["N", 0.8333, 0.5, 0.4572], ["N", 0.0, 0.8333, 0.4572], ["N", 1.0, 0.3333, 0.4572], ["Ga", 0.1667, 0.6667, 0.4169], ["Ga", 0.3333, 1.0, 0.4169], ["Ga", 0.1667, 0.1667, 0.4169], ["Ga", 0.3333, 0.5, 0.4169], ["Ga", 0.5, 0.8333, 0.4169], ["Ga", 0.5, 0.3333, 0.4169], ["Ga", 0.6667, 0.6667, 0.4169], ["Ga", 0.8333, 1.0, 0.4169], ["Ga", 0.6667, 0.1667, 0.4169], ["Ga", 0.8333, 0.5, 0.4169], ["Ga", 0.0, 0.8333, 0.4169], ["Ga", 1.0, 0.3333, 0.4169], ["N", 0.0, 0.5, 0.4038], ["N", 0.1667, 0.8333, 0.4038], ["N", 0.0, 0.0, 0.4038], ["N", 0.1667, 0.3333, 0.4038], ["N", 0.3333, 0.6667, 0.4038], ["N", 0.3333, 0.1667, 0.4038], ["N", 0.5, 0.5, 0.4038], ["N", 0.6667, 0.8333, 0.4038], ["N", 0.5, 0.0, 0.4038], ["N", 0.6667, 0.3333, 0.4038], ["N", 0.8333, 0.6667, 0.4038], ["N", 0.8333, 0.1667, 0.4038], ["Ga", 0.0, 0.5, 0.3635], ["Ga", 0.1667, 0.8333, 0.3635], ["Ga", 0.0, 0.0, 0.3635], ["Ga", 0.1667, 0.3333, 0.3635], ["Ga", 0.3333, 0.6667, 0.3635], ["Ga", 0.3333, 0.1667, 0.3635], ["Ga", 0.5, 0.5, 0.3635], ["Ga", 0.6667, 0.8333, 0.3635], ["Ga", 0.5, 0.0, 0.3635], ["Ga", 0.6667, 0.3333, 0.3635], ["Ga", 0.8333, 0.6667, 0.3635], ["Ga", 0.8333, 0.1667, 0.3635], ["N", 0.1667, 0.6667, 0.3503], ["N", 0.3333, 1.0, 0.3503], ["N", 0.1667, 0.1667, 0.3503], ["N", 0.3333, 0.5, 0.3503], ["N", 0.5, 0.8333, 0.3503], ["N", 0.5, 0.3333, 0.3503], ["N", 0.6667, 0.6667, 0.3503], ["N", 0.8333, 1.0, 0.3503], ["N", 0.6667, 0.1667, 0.3503], ["N", 0.8333, 0.5, 0.3503], ["N", 0.0, 0.8333, 0.3503], ["N", 1.0, 0.3333, 0.3503], ["H", 0.3333, 1.0, 0.3293], ["H", 0.1667, 0.1667, 0.3293], ["H", 0.3333, 0.5, 0.3293], ["H", 0.5, 0.8333, 0.3293], ["H", 0.6667, 0.6667, 0.3293], ["H", 0.6667, 0.1667, 0.3293], ["H", 0.8333, 0.5, 0.3293], ["H", 0.0, 0.8333, 0.3293], ["H", 1.0, 0.3333, 0.3293], ["Ga", 0.0011, 0.5039, 0.0005], ["Ga", 0.1665, 0.8301, 0.0018], ["Ga", 0.9994, 0.9974, 0.9991], ["Ga", 0.1692, 0.3321, 0.9985], ["Ga", 0.3289, 0.6647, 0.0011], ["Ga", 0.3351, 0.1657, 0.0017], ["Ga", 0.5021, 0.5008, 0.0019], ["Ga", 0.667, 0.8331, 0.0], ["Ga", 0.5004, 0.9988, 0.9991], ["Ga", 0.6675, 0.3308, 0.9984], ["Ga", 0.828, 0.6649, 0.0007], ["Ga", 0.8389, 0.1706, 0.9985], ["N", 0.1658, 0.6658, 0.0149], ["N", 0.3345, 0.9977, 0.0135], ["N", 0.166, 0.166, 0.0129], ["N", 0.3329, 0.4985, 0.0128], ["N", 0.4991, 0.8322, 0.0127], ["N", 0.503, 0.3339, 0.0135], ["N", 0.6655, 0.6681, 0.0145], ["N", 0.8341, 0.0011, 0.0122], ["N", 0.6682, 0.1648, 0.0123], ["N", 0.8313, 0.4988, 0.0126], ["N", 0.9986, 0.8307, 0.0132], ["N", 0.005, 0.3368, 0.0125], ["Ga", 0.1663, 0.6664, 0.0542], ["Ga", 0.334, 0.9996, 0.0536], ["Ga", 0.1661, 0.1668, 0.0531], ["Ga", 0.3326, 0.4993, 0.0533], ["Ga", 0.5001, 0.8336, 0.0531], ["Ga", 0.5012, 0.3335, 0.0535], ["Ga", 0.6667, 0.6673, 0.054], ["Ga", 0.8336, 0.0006, 0.0527], ["Ga", 0.667, 0.1665, 0.0527], ["Ga", 0.8327, 0.4996, 0.053], ["Ga", 0.9996, 0.8332, 0.0533], ["Ga", 0.0009, 0.3337, 0.0528], ["N", 0.0, 0.5, 0.0666], ["N", 0.1667, 0.8333, 0.0666], ["N", 0.0, 0.0, 0.0666], ["N", 0.1667, 0.3333, 0.0666], ["N", 0.3333, 0.6667, 0.0666], ["N", 0.3333, 0.1667, 0.0666], ["N", 0.5, 0.5, 0.0666], ["N", 0.6667, 0.8333, 0.0666], ["N", 0.5, 0.0, 0.0666], ["N", 0.6667, 0.3333, 0.0666], ["N", 0.8333, 0.6667, 0.0666], ["N", 0.8333, 0.1667, 0.0666], ["Ga", 0.0, 0.5, 0.1069], ["Ga", 0.1667, 0.8333, 0.1069], ["Ga", 0.0, 0.0, 0.1069], ["Ga", 0.1667, 0.3333, 0.1069], ["Ga", 0.3333, 0.6667, 0.1069], ["Ga", 0.3333, 0.1667, 0.1069], ["Ga", 0.5, 0.5, 0.1069], ["Ga", 0.6667, 0.8333, 0.1069], ["Ga", 0.5, 0.0, 0.1069], ["Ga", 0.6667, 0.3333, 0.1069], ["Ga", 0.8333, 0.6667, 0.1069], ["Ga", 0.8333, 0.1667, 0.1069], ["N", 0.1667, 0.6667, 0.12], ["N", 0.3333, 1.0, 0.12], ["N", 0.1667, 0.1667, 0.12], ["N", 0.3333, 0.5, 0.12], ["N", 0.5, 0.8333, 0.12], ["N", 0.5, 0.3333, 0.12], ["N", 0.6667, 0.6667, 0.12], ["N", 0.8333, 1.0, 0.12], ["N", 0.6667, 0.1667, 0.12], ["N", 0.8333, 0.5, 0.12], ["N", 0.0, 0.8333, 0.12], ["N", 1.0, 0.3333, 0.12], ["Ga", 0.1667, 0.6667, 0.1603], ["Ga", 0.3333, 1.0, 0.1603], ["Ga", 0.1667, 0.1667, 0.1603], ["Ga", 0.3333, 0.5, 0.1603], ["Ga", 0.5, 0.8333, 0.1603], ["Ga", 0.5, 0.3333, 0.1603], ["Ga", 0.6667, 0.6667, 0.1603], ["Ga", 0.8333, 1.0, 0.1603], ["Ga", 0.6667, 0.1667, 0.1603], ["Ga", 0.8333, 0.5, 0.1603], ["Ga", 0.0, 0.8333, 0.1603], ["Ga", 1.0, 0.3333, 0.1603], ["N", 0.0, 0.5, 0.1735], ["N", 0.1667, 0.8333, 0.1735], ["N", 0.0, 0.0, 0.1735], ["N", 0.1667, 0.3333, 0.1735], ["N", 0.3333, 0.6667, 0.1735], ["N", 0.3333, 0.1667, 0.1735], ["N", 0.5, 0.5, 0.1735], ["N", 0.6667, 0.8333, 0.1735], ["N", 0.5, 0.0, 0.1735], ["N", 0.6667, 0.3333, 0.1735], ["N", 0.8333, 0.6667, 0.1735], ["N", 0.8333, 0.1667, 0.1735], ["Ga", 0.0, 0.5, 0.2137], ["Ga", 0.1667, 0.8333, 0.2137], ["Ga", 0.0, 0.0, 0.2137], ["Ga", 0.1667, 0.3333, 0.2137], ["Ga", 0.3333, 0.6667, 0.2137], ["Ga", 0.3333, 0.1667, 0.2137], ["Ga", 0.5, 0.5, 0.2137], ["Ga", 0.6667, 0.8333, 0.2137], ["Ga", 0.5, 0.0, 0.2137], ["Ga", 0.6667, 0.3333, 0.2137], ["Ga", 0.8333, 0.6667, 0.2137], ["Ga", 0.8333, 0.1667, 0.2137], ["N", 0.1667, 0.6667, 0.2269], ["N", 0.3333, 1.0, 0.2269], ["N", 0.1667, 0.1667, 0.2269], ["N", 0.3333, 0.5, 0.2269], ["N", 0.5, 0.8333, 0.2269], ["N", 0.5, 0.3333, 0.2269], ["N", 0.6667, 0.6667, 0.2269], ["N", 0.8333, 1.0, 0.2269], ["N", 0.6667, 0.1667, 0.2269], ["N", 0.8333, 0.5, 0.2269], ["N", 0.0, 0.8333, 0.2269], ["N", 1.0, 0.3333, 0.2269], ["H", 0.3333, 1.0, 0.2479], ["H", 0.1667, 0.1667, 0.2479], ["H", 0.3333, 0.5, 0.2479], ["H", 0.5, 0.8333, 0.2479], ["H", 0.6667, 0.6667, 0.2479], ["H", 0.6667, 0.1667, 0.2479], ["H", 0.8333, 0.5, 0.2479], ["H", 0.0, 0.8333, 0.2479], ["H", 1.0, 0.3333, 0.2479], ["O", 0.3703, 0.3718, 0.8135], ["Zn", 0.0114, 0.3566, 0.9449], ["O", 0.2759, 0.4359, 0.6639], ["Zn", 0.693, 0.7156, 0.8425], ["Zn", 0.8335, 0.6454, 0.8025], ["O", 0.6947, 0.1324, 0.848], ["O", 0.3331, 0.8823, 0.7067], ["Ge", 0.2009, 0.2705, 0.798], ["Zn", 0.5523, 0.6978, 0.8892], ["O", 0.821, 0.6645, 0.6138], ["O", 0.2649, 0.5791, 0.8541], ["O", 0.7575, 0.4933, 0.7128], ["O", 0.0568, 0.8414, 0.7291], ["O", 0.0082, 0.9993, 0.6134], ["O", 0.1064, 0.1046, 0.819], ["Zn", 0.7683, 0.0525, 0.882], ["Zn", 0.4993, 0.1671, 0.6303], ["Zn", 0.3158, 0.3403, 0.6326], ["O", 0.7202, 0.4121, 0.884], ["O", 0.0247, 0.812, 0.8003], ["O", 0.9367, 0.029, 0.7649], ["Zn", 0.9, 0.2437, 0.8323], ["Zn", 0.0467, 0.6822, 0.6401], ["Zn", 0.9733, 0.0813, 0.6863], ["Ge", 0.6454, 0.6632, 0.946], ["Zn", 0.4434, 0.912, 0.7784], ["O", 0.6208, 0.9373, 0.758], ["Zn", 0.0736, 0.9872, 0.7848], ["O", 0.4983, 0.9972, 0.6157], ["O", 0.4519, 0.9298, 0.819], ["Zn", 0.3001, 0.6987, 0.6954], ["Zn", 0.6198, 0.195, 0.8793], ["O", 0.6762, 0.8373, 0.615], ["O", 0.4212, 0.3509, 0.7052], ["O", 0.1352, 0.0448, 0.6708], ["O", 0.616, 0.3336, 0.8214], ["O", 0.8552, 0.1985, 0.9611], ["Zn", 0.8557, 0.8699, 0.7408], ["O", 0.8419, 0.8916, 0.7027], ["Zn", 0.8382, 0.5671, 0.9073], ["O", 0.6863, 0.8449, 0.8123], ["O", 0.1899, 0.5436, 0.7229], ["O", 0.0132, 0.9901, 0.9616], ["Zn", 0.0137, 0.8685, 0.692], ["O", 0.4964, 0.991, 0.9601], ["Ge", 0.5332, 0.3993, 0.8008], ["Zn", 0.2298, 0.6594, 0.8851], ["O", 0.2308, 0.2525, 0.8685], ["O", 0.6614, 0.3183, 0.6126], ["Zn", 0.8432, 0.3685, 0.7093], ["O", 0.1469, 0.3257, 0.6153], ["O", 0.8541, 0.0115, 0.655], ["Zn", 0.513, 0.0324, 0.6901], ["O", 0.8056, 0.6805, 0.9631], ["O", 0.6328, 0.5817, 0.8056], ["Zn", 0.5524, 0.7689, 0.7369], ["O", 0.7277, 0.4265, 0.6604], ["O", 0.0137, 0.5238, 0.9626], ["Zn", 0.6013, 0.9223, 0.8375], ["Zn", 0.5288, 0.6628, 0.631], ["Zn", 0.8988, 0.393, 0.7825], ["O", 0.8061, 0.1875, 0.7955], ["O", 0.9294, 0.4385, 0.8265], ["Zn", 0.777, 0.0018, 0.7872], ["O", 0.2286, 0.1664, 0.7731], ["O", 0.1785, 0.7898, 0.8629], ["O", 0.4039, 0.6652, 0.7674], ["Zn", 0.7878, 0.4585, 0.8455], ["Zn", 0.3524, 0.9453, 0.8491], ["O", 0.166, 0.8154, 0.9633], ["O", 0.1985, 0.3668, 0.7631], ["Zn", 0.6626, 0.8318, 0.6818], ["O", 0.0085, 0.5085, 0.6188], ["O", 0.6572, 0.315, 0.9605], ["Ge", 0.1553, 0.662, 0.9418], ["O", 0.5354, 0.384, 0.7648], ["Zn", 0.3648, 0.8292, 0.637], ["Zn", 0.4708, 0.8155, 0.943], ["Zn", 0.9914, 0.8184, 0.9477], ["O", 0.6474, 0.8117, 0.9619], ["Zn", 0.6716, 0.4892, 0.6281], ["Zn", 0.1756, 0.1483, 0.946], ["Zn", 0.1192, 0.3877, 0.6917], ["Zn", 0.7784, 0.6034, 0.6795], ["O", 0.6256, 0.6457, 0.6646], ["O", 0.6864, 0.1183, 0.9073], ["Ge", 0.0787, 0.1122, 0.8548], ["O", 0.8373, 0.6587, 0.8438], ["O", 0.0175, 0.6997, 0.9194], ["Zn", 0.5772, 0.6974, 0.7858], ["Zn", 0.5045, 0.3287, 0.9466], ["Zn", 0.313, 0.4981, 0.9388], ["Zn", 0.6932, 0.1392, 0.7505], ["Zn", 0.3276, 0.1789, 0.8911], ["Zn", 0.5688, 0.4565, 0.8885], ["O", 0.5239, 0.5563, 0.8621], ["Zn", 0.034, 0.8048, 0.8412], ["O", 0.1818, 0.8467, 0.6173], ["O", 0.3139, 0.0995, 0.7269], ["O", 0.94, 0.1412, 0.8612], ["Zn", 0.1872, 0.5159, 0.6368], ["O", 0.5372, 0.1201, 0.7746], ["O", 0.4833, 0.6586, 0.9248], ["Zn", 0.1376, 0.8729, 0.8945], ["O", 0.4238, 0.345, 0.9138], ["O", 0.6882, 0.7051, 0.7519], ["Zn", 0.8457, 0.3567, 0.6414], ["O", 0.2136, 0.6824, 0.6598], ["O", 0.1151, 0.3402, 0.8173], ["O", 0.7029, 0.6372, 0.9132], ["O", 0.3287, 0.1776, 0.6166], ["O", 0.1196, 0.5569, 0.782], ["Zn", 0.1329, 0.5255, 0.8248], ["Zn", 0.7145, 0.5417, 0.7476], ["O", 0.2572, 0.8499, 0.7628], ["O", 0.4949, 0.4838, 0.6149], ["O", 0.8654, 0.5512, 0.7725], ["Ge", 0.2402, 0.9175, 0.7313], ["O", 0.2946, 0.7907, 0.9183], ["Zn", 0.2692, 0.2609, 0.7357], ["Zn", 0.3103, 0.1661, 0.6867], ["O", 0.9427, 0.7492, 0.6615], ["Zn", 0.1673, 0.0027, 0.6331], ["Zn", 0.4938, 0.2106, 0.7462], ["O", 0.6661, 0.8575, 0.8686], ["Zn", 0.6812, 0.0057, 0.6343], ["O", 0.4629, 0.1559, 0.6688], ["O", 0.3435, 0.1631, 0.9642], ["Zn", 0.5944, 0.3292, 0.6913], ["O", 0.0494, 0.9505, 0.8669], ["Zn", 0.9814, 0.1534, 0.6288], ["Zn", 0.6167, 0.1583, 0.812], ["O", 0.8834, 0.3004, 0.7442], ["Zn", 0.6803, 0.1636, 0.9443], ["O", 0.6208, 0.1905, 0.7162], ["O", 0.0937, 0.2203, 0.7125], ["O", 0.303, 0.6569, 0.9633], ["O", 0.8264, 0.1821, 0.6162], ["Zn", 0.4497, 0.5212, 0.6876], ["Zn", 0.8505, 0.8355, 0.634], ["Ge", 0.2315, 0.5412, 0.7578], ["O", 0.5147, 0.5069, 0.9634], ["O", 0.9409, 0.3536, 0.6774], ["O", 0.2137, 0.0302, 0.9187], ["O", 0.1435, 0.5146, 0.9195], ["Zn", 0.9942, 0.2111, 0.7465], ["O", 0.1769, 0.3265, 0.9588], ["O", 0.4761, 0.6969, 0.7027], ["Zn", 0.3234, 0.4407, 0.852], ["Zn", 0.0673, 0.7024, 0.7728], ["Zn", 0.3277, 0.989, 0.9442], ["O", 0.5565, 0.9198, 0.6658], ["O", 0.4241, 0.1047, 0.8713], ["O", 0.3596, 0.664, 0.6159]]}, "definitions": "The barrier for holes is the channel's valence edge less the insulator's, and that for electrons is the insulator's conduction edge less the channel's. By our own rule, the glass's valence edge passes over one filled level for every 20 anions, which in oxides usually puts it 0.2 to 0.7 eV under the highest, and with nitrogen can put it further. Its conduction edge passes over up to as many empty levels that are spread over fewer than ten atoms.", "run_times": ["r²SCAN and HSE06 on the channel's crystal (4 atoms): 11 s on 16 vCPUs (Intel Xeon).", "melt, quench and vibrations of the glass with PET-MAD, 6 runs (137 atoms): 3,555 to 3,923 s each on 4 vCPUs (AMD EPYC).", "r²SCAN relaxation of the glass in the DFT code, 6 runs (137 atoms): 162 to 1,329 s each on 16 vCPUs (AMD EPYC, Intel Xeon).", "levels of the glass in the DFT code, once with HSE06 and twice with dielectric-dependent PBE0, 6 runs (137 atoms): 705 to 1,399 s each on 16 vCPUs (AMD EPYC, Intel Xeon).", "melt and quench of the insulator on the channel with PET-MAD, 10 runs (322 atoms): 790 to 1,720 s each on 16 vCPUs (AMD EPYC, Intel Xeon).", "r²SCAN relaxation of the stack in the DFT code, 10 runs (412 atoms): 434 to 1,582 s each on 16 vCPUs (Intel Xeon)."]}